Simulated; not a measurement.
{"formula": "Y3Ag2In4", "space_group": "C2/m", "property": "plasma frequency and Fermi velocity", "method": {"name": "r²SCAN", "program": "The DFT code and BoltzTraP2 26.3.1", "known_error": "In our tests on 28 metals, its plasma frequencies missed the measured ones by 13% in the median and were mostly too high, most of all in the magnets Fe and FeSn, at 1.7 and 2.6 times the measured."}, "notes": ["BoltzTraP2 interpolated the bands from 792 irreducible k-points. The sums over the Fermi surface are at 300 K, without spin–orbit coupling. The plasma frequency is Drude's, unscreened. All electrons are taken to have one mean free path λ, which isn't calculated. Correlations that make electrons heavier are left out.", "These are the figures of the magnetic order that is given, and can change much with that order."], "caution": "The crystal's structure or ground state is in some doubt; see the notes after the results.", "structure": {"cell": {"a": 11.047, "b": 4.818, "c": 9.119, "beta": 116.13}, "sites": [["Y", "2a", 0, 0, 0], ["Y", "4i", 0.329, 0, 0.3457], ["Ag", "4i", 0.397, 0, 0.7271], ["In", "4i", 0.0387, 0, 0.3691], ["In", "4i", 0.2623, 0, 0.9202]], "relaxed_in": "r²SCAN", "starting_structure": "a calculated one from the Alexandria database"}, "values": {"plasma_frequency_eV": 3.14, "rms_fermi_velocity_1e5_m_per_s": 4.24, "resistivity_times_mean_free_path_1e-16_ohm_m2": 23.0, "lowest_plasma_frequency_eV": 2.76, "highest_plasma_frequency_eV": 3.46, "resistivity_times_mean_free_path_along_best_axis_1e-16_ohm_m2": 19.0, "resistivity_times_mean_free_path_along_worst_axis_1e-16_ohm_m2": 30.5, "spin_polarisation_of_current_percent": 16}, "ground_state": {"method": "r²SCAN", "program": "dft", "energy_above_hull_meV_per_atom": 14, "magnetic_order": "ferromagnetic"}, "notes_on_the_results": {"notes": ["The plasma frequency is 3.46 eV at 6° from a, 3.14 at 6° from the normal to the ab plane and 2.76 along b, with a root mean square of 3.14.", "The resistivity times λ is 19.0 × 10⁻¹⁶ Ω m² at 10° from a, 22.2 at 10° from the normal to the ab plane and 30.5 along b, with a harmonic mean of 23.0.", "The mean plasma frequency is 2.39 eV for the majority spin and 2.04 eV for the minority spin, which add in squares. In these sums the two spins have 0.32 and 0.19 states per eV and atom, with root-mean-square velocities of 4.05 and 4.55 × 10⁵ m/s. With one relaxation time, the current's spin polarisation is 16%, in favour of the majority spin.", "The remaining notes are on the crystal's structure and ground state.", "DFT often gives a metal weak moments that the real one lacks, so this one's may not be real."]}, "run_times": {"this_property": ["r²SCAN single point with band energies, 5 runs (9 atoms, 400 k-points, spin-polarised): from 34 s (bands at 264 k-points) to 56 s (bands at 792 k-points) on 16 vCPUs (AMD EPYC), summing to 3.5 min.", "BoltzTraP2, band interpolation and Boltzmann transport, 3 runs (9 atoms, 12 bands): from 5 s (104 irreducible k-points) to 7 s (792 irreducible k-points) on 4 vCPUs (Intel Xeon), summing to 18 s.", "Together these used 58 vCPU-minutes."]}}